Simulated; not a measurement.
{"formula": "Y5Al2Se2", "space_group": "Cmce", "property": "Bader charges", "method": {"name": "r²SCAN, with Bader's analysis of the density", "program": "our DFT code", "known_error": "In our tests on over 100 crystals, our DFT code's and VASP's mean charges of an element differed by 0.01 e in the median, and by about 0.3 e at most, in perchlorates, where our DFT code's match a calculation with all the electrons."}, "notes": ["Sites are numbered by element in the order of the structure's list, and are given only where an element's atoms differ by 0.05 e or more.", "A Bader charge is not an oxidation state: in a salt it's usually smaller, and in an alloy it also counts how the atoms share the space.", "Our own script averages the atoms' charges, and gives any maximum of the density on a bond between two like atoms of a non-metal or metalloid to those atoms.", "Electrons between the atoms, as in an electride, count as an atom's unless the density has a maximum there."], "caution": "The crystal's structure or ground state is in some doubt; see the notes after the results.", "structure": {"cell": {"a": 14.926, "b": 7.78, "c": 7.779}, "sites": [["Y", "4a", 0, 0, 0], ["Y", "16g", 0.138, 0.17, 0.3346], ["Al", "8f", 0, 0.1224, 0.6213], ["Se", "8d", 0.2008, 0, 0]], "relaxed_in": "r²SCAN", "starting_structure": "a calculated one from the Alexandria database"}, "values": {"mean_charges_e": {"Y": 1.43, "Al": -1.95, "Se": -1.63}, "charges_of_unlike_sites_e": {"Y1": 1.35, "Y2": 1.45}, "mean_basin_volumes_Å3": {"Y": 18.5, "Al": 33.1, "Se": 33.5}}, "ground_state": {"method": "r²SCAN", "program": "our DFT code", "energy_above_hull_meV_per_atom": 68, "magnetic_order": "ferromagnetic"}, "notes_on_the_results": {"notes": ["The remaining notes are on the crystal's structure and ground state.", "DFT often gives a metal weak moments that the real one lacks, so this one's may not be real."]}, "run_times": {"this_property": ["Our DFT code, r²SCAN single point with Bader charges (18 atoms, 200 k-points, spin-polarised): 10 min on 16 vCPUs (AMD EPYC)."]}}